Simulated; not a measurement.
{"material": "Cu(111) on Pt₂Si(100) (ThH₂ structure)", "family": "metal films on silicides and a germanide", "design": {"metal": "Cu(111)", "substrate": "Pt2Si(100)"}, "interface": "Cu(111) on Pt₂Si(100) (ThH₂ structure)", "metal_structure": "fcc", "model": "A clean film on a clean face, at 0 K. It is strained to a common cell with at least six of its atoms to a layer, and never to a smaller one or a multiple of that, even where the two lattices match, so it usually meets the face at many different sites. The work of adhesion is the work to part them, or twice the metal's surface energy if that is less. The contact angle follows from it by the Young–Dupré equation.", "method": "r²SCAN+rVV10 with PAW at 450 eV, in the DFT code. The learned potential PET-MAD searched for the face's reconstruction and the film's placing, and DFT relaxed the lowest that it found, with the ceramic's lower half held and the film's outer layers rigid. There is no dipole correction. Each material's crystal and surface energy, and an insulator's band edges, were calculated once beforehand, and aren't among this design's timed runs.", "check_against_measurements": {"summary": "No measurement of wetting was found for these crystals, so the values are unchecked. On insulating oxides and halides, the same method's changes were 0.73 J/m² off, against 0.84 for predicting none.", "properties": {}}, "known_limit": "The work to part is the strained film's, while the metal's surface energy is the unstrained one. The contact angle, the cap on the work of adhesion and any interface energy therefore mix the two, and may be biased where the strain changes the film's area by over 5%, as it does in this cell. The size of that bias wasn't calculated.", "work_of_adhesion_J_per_m2": 3.13, "work_to_part_J_per_m2": 3.13, "work_to_part_before_sides_relax_J_per_m2": 3.59, "work_to_part_by_PET_MAD_J_per_m2": 2.59, "contact_angle_degrees": 46, "metal_surface_energy_J_per_m2": 1.85, "ceramic_surface_energy_mean_of_both_faces_J_per_m2": 2.01, "first_layer_above_highest_ceramic_atom_angstrom": 2.1, "first_layer_to_nearest_ceramic_atom": {"Cu–Pt": {"least_angstrom": 2.49, "mean_angstrom": 2.6}, "Cu–Si": {"least_angstrom": 2.38, "mean_angstrom": 2.99}}, "in_the_top_angstrom_of_a_cell_of_the_bare_face": "1 Si and 2 Pt", "area_angstrom2": 93.4, "film_principal_strains": [0.0156, -0.0697], "angle_as_laid_between_film_shortest_in_plane_bond_and_face_shortest_repeat_degrees": 7.8, "k_mesh": [4, 2, 1], "crystals": ["Pt₂Si is indexed in I4/mmm, with a = 3.935 Å, c = 5.933 Å, as DFT relaxed it. It started from the Crystallography Open Database's entry 1539010, which PET-MAD relaxed first."], "structure_relaxed_by_PET_MAD": {"cell_angstrom": [[3.935, 5.933, 0.0], [-11.804, 5.933, 0.0], [0.0, 0.0, 27.512]], "elements": ["Pt", "Pt", "Pt", "Pt", "Pt", "Pt", "Pt", "Pt", "Si", "Si", "Si", "Si", "Pt", "Pt", "Pt", "Pt", "Pt", "Pt", "Pt", "Pt", "Si", "Si", "Si", "Si", "Pt", "Pt", "Pt", "Pt", "Pt", "Pt", "Pt", "Pt", "Si", "Si", "Si", "Si", "Pt", "Pt", "Pt", "Pt", "Pt", "Pt", "Pt", "Pt", "Si", "Si", "Si", "Si", "Pt", "Pt", "Pt", "Pt", "Pt", "Pt", "Pt", "Pt", "Si", "Si", "Si", "Si", "Cu", "Cu", "Cu", "Cu", "Cu", "Cu", "Cu", "Cu", "Cu", "Cu", "Cu", "Cu", "Cu", "Cu", "Cu", "Cu", "Cu", "Cu", "Cu", "Cu", "Cu", "Cu", "Cu", "Cu", "Cu", "Cu", "Cu", "Cu", "Cu", "Cu", "Cu", "Cu", "Cu", "Cu", "Cu", "Cu", "Cu", "Cu", "Cu", "Cu", "Cu", "Cu", "Cu", "Cu", "Cu", "Cu", "Cu", "Cu", "Cu", "Cu", "Cu", "Cu", "Cu", "Cu", "Cu", "Cu", "Cu", "Cu", "Cu", "Cu", "Cu", "Cu", "Cu", "Cu", "Cu", "Cu", "Cu", "Cu", "Cu", "Cu", "Cu", "Cu"], "positions_angstrom": [[-5.905, 10.481, 5.615], [-5.905, 4.548, 5.615], [1.964, 4.548, 5.615], [-1.97, 4.548, 5.615], [-5.905, 7.312, 5.616], [-1.97, 7.312, 5.616], [-9.839, 7.312, 5.616], [-1.97, 1.379, 5.616], [-7.872, 5.931, 5.5], [-3.938, 5.931, 5.5], [3.931, 5.931, 5.5], [-0.003, 5.931, 5.5], [-7.871, 7.428, 7.544], [-3.936, 7.428, 7.544], [-0.002, 1.495, 7.544], [-0.002, 7.428, 7.544], [-7.871, 10.369, 7.544], [-7.871, 4.436, 7.544], [-0.002, 4.436, 7.544], [-3.936, 4.436, 7.544], [-5.904, 8.898, 7.466], [-1.969, 8.898, 7.466], [1.966, 2.966, 7.466], [-1.969, 2.966, 7.466], [-5.902, 10.383, 9.503], [-5.902, 4.45, 9.503], [1.967, 4.45, 9.503], [-1.967, 4.45, 9.503], [-5.902, 7.416, 9.503], [-1.967, 7.416, 9.503], [-9.836, 7.416, 9.503], [-1.967, 1.483, 9.503], [-7.869, 5.933, 9.503], [-3.935, 5.933, 9.503], [0.0, 0.0, 9.503], [0.0, 5.933, 9.503], [-7.891, 7.375, 11.453], [-3.963, 7.345, 11.503], [0.034, 1.548, 11.474], [0.021, 7.425, 11.506], [-7.843, 10.439, 11.469], [-7.902, 4.337, 11.451], [0.027, 4.5, 11.512], [-3.94, 4.434, 11.504], [-5.952, 8.85, 11.535], [-1.972, 8.851, 11.542], [2.014, 3.01, 11.529], [-1.948, 3.006, 11.54], [-5.971, 10.264, 13.534], [-5.969, 4.351, 13.507], [2.078, 4.556, 13.483], [-1.949, 4.515, 13.528], [-6.025, 7.272, 13.475], [-1.986, 7.345, 13.506], [-9.761, 7.472, 13.502], [-1.892, 1.59, 13.527], [-7.972, 5.8, 13.371], [-4.025, 5.871, 13.535], [4.025, 6.034, 13.476], [0.095, 5.996, 13.532], [-4.111, 8.386, 14.906], [-2.848, 10.235, 15.899], [-5.202, 10.562, 15.899], [-7.737, 10.766, 15.59], [-10.205, 11.078, 15.875], [-1.476, 12.272, 15.792], [-3.953, 12.59, 15.592], [-6.428, 12.755, 15.87], [-8.786, 13.085, 15.85], [-11.294, 13.393, 15.627], [-1.833, 8.03, 15.916], [-2.591, 14.541, 15.711], [-5.204, 14.79, 15.679], [-7.61, 15.015, 14.803], [-9.852, 15.284, 15.834], [-0.405, 9.911, 15.536], [-8.608, 17.303, 15.741], [0.896, 11.908, 15.727], [-3.211, 7.292, 17.838], [-1.862, 9.277, 17.949], [-4.245, 9.59, 17.889], [-6.672, 9.939, 17.83], [-9.075, 10.229, 17.85], [-0.556, 11.233, 17.801], [-2.967, 11.623, 17.856], [-5.347, 11.924, 17.914], [-7.773, 12.201, 17.884], [-10.208, 12.539, 17.858], [-12.603, 12.836, 17.831], [-1.656, 13.583, 17.857], [-4.064, 13.908, 17.763], [-6.487, 14.216, 17.832], [-8.876, 14.5, 17.909], [-11.313, 14.827, 17.773], [-7.579, 16.475, 17.873], [-9.984, 16.797, 17.848], [-2.151, 6.36, 19.956], [-0.839, 8.338, 19.956], [-3.244, 8.668, 19.956], [-5.648, 8.997, 19.956], [-8.052, 9.327, 19.956], [0.472, 10.316, 19.956], [-1.932, 10.645, 19.956], [-4.336, 10.975, 19.956], [-6.741, 11.305, 19.956], [-9.146, 11.634, 19.956], [-11.55, 11.964, 19.956], [-0.62, 12.623, 19.956], [-3.025, 12.953, 19.956], [-5.43, 13.282, 19.956], [-7.834, 13.612, 19.956], [-10.238, 13.942, 19.956], [-6.522, 15.59, 19.956], [-8.927, 15.919, 19.956], [-4.482, 8.118, 22.012], [-3.171, 10.096, 22.012], [-5.575, 10.426, 22.012], [-7.98, 10.755, 22.012], [-10.384, 11.085, 22.012], [-1.859, 12.074, 22.012], [-4.264, 12.403, 22.012], [-6.668, 12.733, 22.012], [-9.073, 13.062, 22.012], [-11.477, 13.392, 22.012], [-2.078, 7.789, 22.012], [-2.952, 14.381, 22.012], [-5.357, 14.71, 22.012], [-7.761, 15.04, 22.012], [-10.166, 15.37, 22.012], [-0.766, 9.766, 22.012], [-8.854, 17.347, 22.012], [0.545, 11.744, 22.012]]}, "structure_relaxed_by_DFT": {"cell_angstrom": [[3.935, 5.933, 0.0], [-11.804, 5.933, 0.0], [0.0, 0.0, 27.512]], "elements": ["Pt", "Pt", "Pt", "Pt", "Pt", "Pt", "Pt", "Pt", "Si", "Si", "Si", "Si", "Pt", "Pt", "Pt", "Pt", "Pt", "Pt", "Pt", "Pt", "Si", "Si", "Si", "Si", "Pt", "Pt", "Pt", "Pt", "Pt", "Pt", "Pt", "Pt", "Si", "Si", "Si", "Si", "Pt", "Pt", "Pt", "Pt", "Pt", "Pt", "Pt", "Pt", "Si", "Si", "Si", "Si", "Pt", "Pt", "Pt", "Pt", "Pt", "Pt", "Pt", "Pt", "Si", "Si", "Si", "Si", "Cu", "Cu", "Cu", "Cu", "Cu", "Cu", "Cu", "Cu", "Cu", "Cu", "Cu", "Cu", "Cu", "Cu", "Cu", "Cu", "Cu", "Cu", "Cu", "Cu", "Cu", "Cu", "Cu", "Cu", "Cu", "Cu", "Cu", "Cu", "Cu", "Cu", "Cu", "Cu", "Cu", "Cu", "Cu", "Cu", "Cu", "Cu", "Cu", "Cu", "Cu", "Cu", "Cu", "Cu", "Cu", "Cu", "Cu", "Cu", "Cu", "Cu", "Cu", "Cu", "Cu", "Cu", "Cu", "Cu", "Cu", "Cu", "Cu", "Cu", "Cu", "Cu", "Cu", "Cu", "Cu", "Cu", "Cu", "Cu", "Cu", "Cu", "Cu", "Cu"], "positions_angstrom": [[-5.905, 10.481, 5.615], [-5.905, 4.548, 5.615], [1.964, 4.548, 5.615], [-1.97, 4.548, 5.615], [-5.905, 7.312, 5.616], [-1.97, 7.312, 5.616], [-9.839, 7.312, 5.616], [-1.97, 1.379, 5.616], [-7.872, 5.931, 5.5], [-3.938, 5.931, 5.5], [3.931, 5.931, 5.5], [-0.003, 5.931, 5.5], [-7.871, 7.428, 7.544], [-3.936, 7.428, 7.544], [-0.002, 1.495, 7.544], [-0.002, 7.428, 7.544], [-7.871, 10.369, 7.544], [-7.871, 4.436, 7.544], [-0.002, 4.436, 7.544], [-3.936, 4.436, 7.544], [-5.904, 8.898, 7.466], [-1.969, 8.898, 7.466], [1.966, 2.966, 7.466], [-1.969, 2.966, 7.466], [-5.902, 10.383, 9.503], [-5.902, 4.45, 9.503], [1.967, 4.45, 9.503], [-1.967, 4.45, 9.503], [-5.902, 7.416, 9.503], [-1.967, 7.416, 9.503], [-9.836, 7.416, 9.503], [-1.967, 1.483, 9.503], [-7.869, 5.933, 9.503], [-3.935, 5.933, 9.503], [0.0, 0.0, 9.503], [0.0, 5.933, 9.503], [-7.891, 7.379, 11.44], [-3.966, 7.344, 11.497], [0.028, 1.564, 11.458], [0.028, 7.425, 11.493], [-7.844, 10.42, 11.451], [-7.896, 4.321, 11.437], [0.03, 4.494, 11.499], [-3.948, 4.421, 11.488], [-5.953, 8.842, 11.527], [-1.97, 8.829, 11.516], [2.015, 3.004, 11.526], [-1.952, 3.014, 11.513], [-5.978, 10.304, 13.487], [-5.955, 4.311, 13.48], [2.087, 4.558, 13.449], [-1.961, 4.517, 13.487], [-6.026, 7.256, 13.444], [-1.968, 7.313, 13.466], [-9.752, 7.41, 13.461], [-1.902, 1.606, 13.496], [-7.942, 5.757, 13.346], [-4.035, 5.864, 13.492], [4.004, 6.055, 13.426], [0.113, 5.975, 13.488], [-4.1, 8.435, 14.813], [-2.853, 10.3, 15.836], [-5.211, 10.611, 15.834], [-7.754, 10.788, 15.533], [-10.233, 11.103, 15.81], [-1.47, 12.328, 15.756], [-3.954, 12.638, 15.528], [-6.444, 12.785, 15.822], [-8.805, 13.102, 15.796], [-11.322, 13.438, 15.56], [-1.843, 8.095, 15.833], [-2.587, 14.58, 15.634], [-5.214, 14.812, 15.596], [-7.624, 15.014, 14.73], [-9.853, 15.307, 15.777], [-0.384, 9.957, 15.479], [-8.63, 17.34, 15.672], [0.892, 11.966, 15.667], [-3.244, 7.332, 17.757], [-1.883, 9.308, 17.87], [-4.266, 9.623, 17.805], [-6.694, 9.977, 17.755], [-9.096, 10.264, 17.772], [-0.578, 11.265, 17.748], [-2.995, 11.659, 17.79], [-5.366, 11.961, 17.844], [-7.795, 12.232, 17.818], [-10.235, 12.569, 17.785], [-12.629, 12.874, 17.749], [-1.684, 13.623, 17.796], [-4.086, 13.944, 17.69], [-6.512, 14.255, 17.757], [-8.895, 14.529, 17.839], [-11.331, 14.859, 17.716], [-7.611, 16.508, 17.797], [-10.011, 16.835, 17.771], [-2.165, 6.401, 19.871], [-0.854, 8.378, 19.871], [-3.258, 8.708, 19.871], [-5.663, 9.038, 19.871], [-8.067, 9.367, 19.871], [0.458, 10.356, 19.871], [-1.947, 10.686, 19.871], [-4.351, 11.015, 19.871], [-6.756, 11.345, 19.871], [-9.16, 11.674, 19.871], [-11.564, 12.004, 19.871], [-0.635, 12.663, 19.871], [-3.04, 12.993, 19.871], [-5.444, 13.322, 19.871], [-7.848, 13.652, 19.871], [-10.253, 13.982, 19.871], [-6.537, 15.63, 19.871], [-8.941, 15.959, 19.871], [-4.497, 8.158, 21.927], [-3.185, 10.136, 21.927], [-5.59, 10.466, 21.927], [-7.994, 10.795, 21.927], [-10.399, 11.125, 21.927], [-1.874, 12.114, 21.927], [-4.278, 12.443, 21.927], [-6.683, 12.773, 21.927], [-9.087, 13.103, 21.927], [-11.492, 13.432, 21.927], [-2.092, 7.829, 21.927], [-2.967, 14.421, 21.927], [-5.371, 14.751, 21.927], [-7.776, 15.08, 21.927], [-10.18, 15.41, 21.927], [-0.781, 9.806, 21.927], [-8.868, 17.388, 21.927], [0.531, 11.784, 21.927]]}, "run_times": ["search of a film's placings with PET-MAD (132 atoms): 74 s on 16 vCPUs (AMD EPYC).", "r²SCAN+rVV10 relaxation of a slab, 5 runs (60 to 132 atoms): 41 to 1,161 s each on 16 vCPUs (AMD EPYC, Intel Xeon)."]}